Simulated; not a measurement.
{"formula": "Cu2CdSiTe4", "space_group": "I-42m", "property": "point defect", "of": {"defect": "Cu on Cd's site"}, "method": {"name": "HSE06 supercell at one k-point, with the atoms held where r²SCAN+rVV10 left them after a search in PBEsol, and corrected for its size", "program": "VASP 6.6.1, with our DFT code for the band gap and the permittivities, and pydefect 0.10.1 for the correction", "known_error": "This sort of defect wasn't checked systematically, but donors' levels deeper than 0.1 eV were 0.3 eV from measured ones on average, and anion vacancies' 0.5 eV."}, "notes": ["Charges from +1 to −3 were calculated, in a supercell of 48 atoms whose images lie 11.3 Å apart. There, at one mean-value k-point, away from Γ, VASP relaxed 13 defect structures with PBEsol, and then, with r²SCAN+rVV10, the best at each charge that the defect held. A relaxation stops, often at its first step in the second functional, once it is predicted to gain under 4 meV more in the first or 8 meV in the second, and that gain is counted. One that runs out of steps may have up to 50 meV left. The size correction (after Kumagai and Oba) uses a static permittivity of 12.4 to 12.6 by axis.", "Where Cu has a partly filled d or f shell, its levels are less sure, since its structures and spins are r²SCAN's, and a hybrid too can misplace such a shell.", "Only the nearest neighbours are listed, so longer bonds may be left out.", "A shallow level's depth isn't the hybrid's own, since the model takes its mass and permittivity from the study in r²SCAN.", "The remaining notes are on the crystal's structure and ground state.", "r²SCAN+rVV10 puts Cu's and Ag's filled d levels too high, so such a compound's gap is typically 0.6 to 1.1 eV too narrow, and can close.", "With spin–orbit coupling a gap in r²SCAN+rVV10 is usually too narrow, so it needn't be nearer the real one than the gap without."], "caution": "Some of these results are doubtful; see the notes after them.", "structure": {"cell": {"a": 6.116, "c": 11.785}, "sites": [["Cu", "4d", 0, 0.5, 0.25], ["Cd", "2a", 0, 0, 0], ["Si", "2b", 0, 0, 0.5], ["Te", "8i", 0.2299, 0.2299, 0.3652]], "relaxed_in": "r²SCAN+rVV10", "starting_structure": "a calculated one from the Materials Project"}, "values": {"host_band_gap_eV": 1.29, "stable_charges": [0, -1], "transition_levels": [{"charges": "0/-1", "above_valence_band_eV": 0.04, "below_conduction_band_eV": 1.25, "kind": "shallow acceptor"}]}, "ground_state": {"method": "r²SCAN+rVV10", "program": "our DFT code", "energy_above_hull_meV_per_atom": 8, "magnetic_order": "none"}, "notes_on_the_results": {"notes": ["VASP then ran HSE06 on two of the defect's structures and on the perfect cell, with the atoms held. Those are the states that were stable in r²SCAN or might become so, and the hybrid hasn't tested any other charge. The valence-band top is the perfect cell's highest level, moved by r²SCAN's step from its k-point to the true top, and the gap of 1.3 eV is HSE06's by our DFT code. These values leave out spin–orbit coupling, which narrows the ground state's gap by 0.17 eV.", "As the Fermi level rises through the gap, the defect's charge goes from 0 to −1. (0/−1) is shallow: no deeper state of its hole was found, and a hydrogen-like model with a calculated band mass of 0.46 free-electron masses binds it by roughly 0.04 eV. No positive state was found to be stable in the gap.", "Counting from the valence-band top, the study from r²SCAN+rVV10's energies, in the same gap, has (0/−1) shallow, about 0.04 eV from the valence-band top by a hydrogen-like model.", "At a charge of −1, it has 4 Te at 2.61 Å, where Cd had 4 Te at 2.83 Å.", "In HSE06 some of the charge is in a band at a charge of 0, so that state is left out.", "These further numbers aren't settled. A state at a charge of 0 isn't counted, since some of the charge is in a band. If it is counted, then by HSE06's own states, at 0 and −1, (0/−1) lies 0.15 eV above the valence-band top. The energy of so spread a hole depends on the cell. At its one k-point, the perfect crystal's highest filled level lies 0.15 eV below the valence-band top, and the hole gains up to 0.10 eV by exchange with itself."]}, "run_times": {"this_property": ["Our DFT code, r²SCAN single point, 2 runs (8 atoms): 11 s (75 k-points) and 17 s (200 k-points) on 4 vCPUs (Intel Xeon).", "Our DFT code, r²SCAN single point with band energies, 3 runs (8 atoms, 5×5×5 k-mesh): from 7 s (bands at 4 k-points) to 17 s (bands at 70 k-points) on 4 vCPUs (AMD EPYC), summing to 32 s.", "Our DFT code, HSE06 single point with band energies (8 atoms, 75 k-points, bands at 3 k-points): 75 s on 16 vCPUs (Intel Xeon).", "Our DFT code, r²SCAN DFPT Γ-point phonons, permittivity and Born charges with their ground state (8 atoms, 200 k-points, further k-points of its own for the field's response): 4.3 min on 4 vCPUs (Intel Xeon 6975P-C).", "pydefect, finite-size charge corrections, 13 runs: 2 to 3 s each on 4 vCPUs, summing to 29 s.", "Its runs, timed or not, include those on the perfect crystal, and the semilocal search for the defect's structures."]}}